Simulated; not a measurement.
{"formula": "C28H40B2N8Ni", "space_group": "P-1", "property": "electric field gradients and quadrupole couplings", "method": {"name": "r²SCAN+rVV10", "program": "our DFT code", "known_error": "In our tests on 74 crystals, 83 quadrupole couplings of various elements lay typically 10% from the measured ones, and within 25% four times in five, though small ones can be far off."}, "notes": ["The gradients are for atoms at rest. Vzz is the tensor's principal value of largest size. A coupling is the size of eQVzz/h, for the isotope's tabulated quadrupole moment Q (Stone, IAEA, INDC(NDS)-0833, 2021). A site's number counts its element's sites in the structure's order.", "The gradient at Ni is less sure than the known error says. In our repeats of gradients over 0.3 × 10²¹ V/m² that passed our other checks, our DFT code's and VASP's sizes differed by over a quarter at 17 of 48 sites of Ni and 12 of 44 of Ir, against 4% of all others.", "Our tests had no ²H, and no ¹⁴N in a molecule. Where water or a CH₃, NH₃ or NH₄ group turns, a measured coupling is an average, and can be far smaller.", "The remaining notes are on the crystal's structure and ground state.", "In a crystal of molecules, the gap in r²SCAN+rVV10 was typically 35 to 45% narrower than by G₀W₀ in our tests."], "caution": "Some of these results are doubtful; see the notes after them.", "structure": {"cell": {"a": 7.434, "b": 9.182, "c": 10.502, "alpha": 90.08, "beta": 80.67, "gamma": 66.17}, "sites": [["N", "2i", 0.1558, 0.8791, 0.8478], ["N", "2i", 0.1655, 0.1091, 0.998], ["N", "2i", 0.2347, 0.9436, 0.7505], ["N", "2i", 0.2468, 0.1518, 0.8873], ["H", "2i", 0.0276, 0.4063, 0.2684], ["H", "2i", 0.0764, 0.8502, 0.5445], ["H", "2i", 0.0692, 0.5758, 0.1052], ["H", "2i", 0.0894, 0.5022, 0.3859], ["H", "2i", 0.1071, 0.6622, 0.4903], ["H", "2i", 0.1288, 0.9335, 0.3338], ["H", "2i", 0.1458, 0.8035, 0.1342], ["H", "2i", 0.1975, 0.6449, 0.89], ["H", "2i", 0.2032, 0.1127, 0.1919], ["H", "2i", 0.2366, 0.2031, 0.4289], ["H", "2i", 0.251, 0.0236, 0.4917], ["H", "2i", 0.2647, 0.4124, 0.561], ["H", "2i", 0.2768, 0.5205, 0.182], ["H", "2i", 0.2931, 0.3905, 0.7224], ["H", "2i", 0.3084, 0.7371, 0.3283], ["H", "2i", 0.4293, 0.1287, 0.6118], ["H", "2i", 0.4506, 0.8508, 0.5809], ["H", "2i", 0.4634, 0.2455, 0.8396], ["H", "2i", 0.469, 0.5629, 0.6615], ["H", "2i", 0.4701, 0.2405, 0.0995], ["Ni", "1a", 0, 0, 0], ["B", "2i", 0.1717, 0.1299, 0.7599], ["C", "2i", 0.0117, 0.524, 0.3035], ["C", "2i", 0.0424, 0.7874, 0.4695], ["C", "2i", 0.0685, 0.7701, 0.2206], ["C", "2i", 0.1151, 0.5923, 0.1966], ["C", "2i", 0.1467, 0.809, 0.3369], ["C", "2i", 0.1854, 0.1527, 0.5148], ["C", "2i", 0.2114, 0.3705, 0.6514], ["C", "2i", 0.2399, 0.7198, 0.8235], ["C", "2i", 0.2458, 0.1397, 0.0947], ["C", "2i", 0.2649, 0.1903, 0.6323], ["C", "2i", 0.3702, 0.8251, 0.6663], ["C", "2i", 0.3778, 0.68, 0.7085], ["C", "2i", 0.3783, 0.2079, 0.915], ["C", "2i", 0.3814, 0.2036, 0.0465]], "relaxed_in": "r²SCAN+rVV10", "starting_structure": "a measured one from the Crystallography Open Database"}, "values": {"sites": {"N1": {"Vzz_1e21_V_per_m2": 6.53, "asymmetry": 0.22, "isotope": "14N", "quadrupole_coupling_size_MHz": 3.23, "highest_NQR_line_MHz": 2.59}, "N2": {"Vzz_1e21_V_per_m2": 6.65, "asymmetry": 0.15, "isotope": "14N", "quadrupole_coupling_size_MHz": 3.29, "highest_NQR_line_MHz": 2.59}, "N3": {"Vzz_1e21_V_per_m2": 6.63, "asymmetry": 0.13, "isotope": "14N", "quadrupole_coupling_size_MHz": 3.28, "highest_NQR_line_MHz": 2.57}, "N4": {"Vzz_1e21_V_per_m2": 6.76, "asymmetry": 0.2, "isotope": "14N", "quadrupole_coupling_size_MHz": 3.34, "highest_NQR_line_MHz": 2.68}, "H1": {"Vzz_1e21_V_per_m2": 2.75, "asymmetry": 0.01, "isotope": "2H", "quadrupole_coupling_size_MHz": 0.19, "highest_NQR_line_MHz": 0.143}, "H2": {"Vzz_1e21_V_per_m2": 2.76, "asymmetry": 0.03, "isotope": "2H", "quadrupole_coupling_size_MHz": 0.19, "highest_NQR_line_MHz": 0.144}, "H3": {"Vzz_1e21_V_per_m2": 2.71, "asymmetry": 0.03, "isotope": "2H", "quadrupole_coupling_size_MHz": 0.187, "highest_NQR_line_MHz": 0.142}, "H4": {"Vzz_1e21_V_per_m2": 2.81, "asymmetry": 0.02, "isotope": "2H", "quadrupole_coupling_size_MHz": 0.194, "highest_NQR_line_MHz": 0.146}, "H5": {"Vzz_1e21_V_per_m2": 2.82, "asymmetry": 0.02, "isotope": "2H", "quadrupole_coupling_size_MHz": 0.195, "highest_NQR_line_MHz": 0.147}, "H6": {"Vzz_1e21_V_per_m2": 2.74, "asymmetry": 0.02, "isotope": "2H", "quadrupole_coupling_size_MHz": 0.189, "highest_NQR_line_MHz": 0.143}, "H7": {"Vzz_1e21_V_per_m2": 2.62, "asymmetry": 0.04, "isotope": "2H", "quadrupole_coupling_size_MHz": 0.181, "highest_NQR_line_MHz": 0.138}, "H8": {"Vzz_1e21_V_per_m2": 2.94, "asymmetry": 0.08, "isotope": "2H", "quadrupole_coupling_size_MHz": 0.203, "highest_NQR_line_MHz": 0.156}, "H9": {"Vzz_1e21_V_per_m2": 2.97, "asymmetry": 0.08, "isotope": "2H", "quadrupole_coupling_size_MHz": 0.205, "highest_NQR_line_MHz": 0.158}, "H10": {"Vzz_1e21_V_per_m2": 2.69, "asymmetry": 0.03, "isotope": "2H", "quadrupole_coupling_size_MHz": 0.186, "highest_NQR_line_MHz": 0.141}, "H11": {"Vzz_1e21_V_per_m2": 2.77, "asymmetry": 0.03, "isotope": "2H", "quadrupole_coupling_size_MHz": 0.192, "highest_NQR_line_MHz": 0.145}, "H12": {"Vzz_1e21_V_per_m2": 2.71, "asymmetry": 0.02, "isotope": "2H", "quadrupole_coupling_size_MHz": 0.187, "highest_NQR_line_MHz": 0.141}, "H13": {"Vzz_1e21_V_per_m2": 2.74, "asymmetry": 0.02, "isotope": "2H", "quadrupole_coupling_size_MHz": 0.189, "highest_NQR_line_MHz": 0.143}, "H14": {"Vzz_1e21_V_per_m2": 2.81, "asymmetry": 0.03, "isotope": "2H", "quadrupole_coupling_size_MHz": 0.194, "highest_NQR_line_MHz": 0.147}, "H15": {"Vzz_1e21_V_per_m2": 2.71, "asymmetry": 0.02, "isotope": "2H", "quadrupole_coupling_size_MHz": 0.187, "highest_NQR_line_MHz": 0.142}, "H16": {"Vzz_1e21_V_per_m2": 2.68, "asymmetry": 0.04, "isotope": "2H", "quadrupole_coupling_size_MHz": 0.185, "highest_NQR_line_MHz": 0.141}, "H17": {"Vzz_1e21_V_per_m2": 2.96, "asymmetry": 0.08, "isotope": "2H", "quadrupole_coupling_size_MHz": 0.205, "highest_NQR_line_MHz": 0.157}, "H18": {"Vzz_1e21_V_per_m2": 2.99, "asymmetry": 0.08, "isotope": "2H", "quadrupole_coupling_size_MHz": 0.206, "highest_NQR_line_MHz": 0.159}, "H19": {"Vzz_1e21_V_per_m2": 3.04, "asymmetry": 0.07, "isotope": "2H", "quadrupole_coupling_size_MHz": 0.21, "highest_NQR_line_MHz": 0.161}, "H20": {"Vzz_1e21_V_per_m2": 3.02, "asymmetry": 0.06, "isotope": "2H", "quadrupole_coupling_size_MHz": 0.208, "highest_NQR_line_MHz": 0.16}, "Ni": {"Vzz_1e21_V_per_m2": -18.7, "asymmetry": 0.1, "isotope": "61Ni", "quadrupole_coupling_size_MHz": 73.1, "highest_NQR_line_MHz": 36.6}, "B": {"Vzz_1e21_V_per_m2": -2.0, "asymmetry": 0.83, "Vzz_axis": "at 87° to its shortest bond (to N)", "isotope": "11B", "quadrupole_coupling_size_MHz": 1.96, "highest_NQR_line_MHz": 1.09}, "C1": {"Vzz_1e21_V_per_m2": -0.54, "asymmetry": 0.69}, "C2": {"Vzz_1e21_V_per_m2": -0.56, "asymmetry": 0.78}, "C3": {"Vzz_1e21_V_per_m2": -1.93, "asymmetry": 0.11}, "C4": {"Vzz_1e21_V_per_m2": -0.32, "asymmetry": 0.88}, "C5": {"Vzz_1e21_V_per_m2": -0.32, "asymmetry": 0.61}, "C6": {"Vzz_1e21_V_per_m2": -0.44, "asymmetry": 0.48}, "C7": {"Vzz_1e21_V_per_m2": -0.33, "asymmetry": 0.18}, "C8": {"Vzz_1e21_V_per_m2": -2.13, "asymmetry": 0.39}, "C9": {"Vzz_1e21_V_per_m2": -2.15, "asymmetry": 0.39}, "C10": {"Vzz_1e21_V_per_m2": -1.95, "asymmetry": 0.13}, "C11": {"Vzz_1e21_V_per_m2": -2.33, "asymmetry": 0.38}, "C12": {"Vzz_1e21_V_per_m2": 1.31, "asymmetry": 0.21}, "C13": {"Vzz_1e21_V_per_m2": -2.24, "asymmetry": 0.25}, "C14": {"Vzz_1e21_V_per_m2": 1.42, "asymmetry": 0.36}}}, "ground_state": {"method": "r²SCAN+rVV10", "program": "our DFT code", "energy_above_hull_meV_per_atom": 179, "magnetic_order": "none"}, "notes_on_the_results": {"notes": ["By Löwdin's projections, B's p orbital along the axis of Vzz holds 0.84 electrons, and the two across it 0.63 each on average. These counts move charge from anions to cations, so they compare only between sites with like neighbours, and to about 0.03 electron. In our tests such counts followed large changes of a gradient, but not always those of about 10%.", "Where the asymmetry is near 1, Vzz's sign and axis say little."]}, "run_times": {"this_property": ["Our DFT code, r²SCAN+rVV10 single point with electric field gradients (79 atoms, 60 k-points): 48 s on 16 vCPUs (Intel Xeon).", "Our DFT code, r²SCAN+rVV10 single point (79 atoms, 60 k-points): 39 s on 16 vCPUs (AMD EPYC).", "Together these used 23 vCPU-minutes."]}}